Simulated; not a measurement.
{"formula": "Ti6GeC3", "space_group": "P2_1/m", "property": "relaxed structure and formation energy", "method": {"name": "r²SCAN", "program": "dft", "known_error": "On alloys and other crystals with few anions or none in our tests, it missed measured formation enthalpies by 0.05 eV per atom and volumes by 1.5% on average. Its competing phases and elements may have used any of our builds. Put on one zero, their energies agreed within 0.13 meV per atom in nine of ten, but about one magnetic run in fifty ended in another state."}, "notes": ["A learned potential took the relaxation's first steps, and DFT finished it. No distortion of lower symmetry was looked for, except any that an order of spins or orbitals brings, so the crystal may be unstable against one.", "The hull is built from a list of measured and predicted phases of these elements, in the same method. Most of those were relaxed by a learned potential and then loosely by DFT, which in a few left the potential's cell as it was.", "In our tests the cohesive energies of 22 transition metals missed by 0.4 eV per atom on average, and a compound carries its elements' errors in proportion.", "The states at the Fermi level are averaged over about 0.1 eV.", "A label such as Ti1 counts that element's sites, in the structure's order.", "The formation energy is relative to ω-Ti (lower in r²SCAN than its usual form), diamond Ge and graphite.", "Our list of phases has no other structure of this formula, so none was compared."], "values": {"formation_energy_eV_per_atom": -0.774, "energy_above_hull_meV_per_atom": 108, "cohesive_energy_eV_per_atom": 6.26, "band_gap_eV": 0.0, "states_at_fermi_level_per_eV_per_atom": 0.58, "unenhanced_sommerfeld_coefficient_mJ_per_K2_per_mol_of_atoms": 1.37, "density_g_per_cm3": 5.03, "volume_Å3_per_atom": 13.06, "magnetic_order": "none", "dimensions_of_bonding": 3, "is_polar": false, "nearest_neighbours_Å": {"Ti–C": 2.06, "Ti–Ge": 2.67}, "neighbours": {"Ti1": "4 C (2 at 2.10, 1 at 2.20 and 1 at 2.28 Å) and 10 Ti at 2.64 to 3.22 Å", "Ti2 and Ti4": "3 C at 2.11 to 2.15 Å, 2 Ge at 2.71 to 2.79 Å and 10 Ti at 2.84 to 3.15 Å", "Ti3": "2 C at 2.06 Å (96° apart), 10 Ti at 2.64 to 3.07 Å and 1 Ge at 2.67 Å", "Ti5": "2 C at 2.13 Å (93° apart), 3 Ge (1 at 2.70 and 2 at 2.86 Å) and 9 Ti at 2.90 to 3.22 Å", "Ti6": "4 C (1 at 2.10, 2 at 2.11 and 1 at 2.28 Å) and 11 Ti at 2.83 to 3.15 Å", "Ge": "8 Ti at 2.67 to 2.86 Å and 2 Ge at 3.07 Å", "C1": "6 Ti (2 at 2.10, 3 at 2.13 and 1 at 2.20 Å) [CTi₆ octahedron, angles 84 to 96°]", "C2": "6 Ti at 2.06 to 2.12 Å [CTi₆ octahedron, angles 85 to 96°]", "C3": "6 Ti (2 at 2.11, 2 at 2.15 and 2 at 2.28 Å) [CTi₆ octahedron, angles 80 to 109°]"}, "lowest_mixture_of_other_formulas": [{"formula": "Ti3C2", "space_group": "Fddd", "share_of_atoms": 0.5, "formation_energy_eV_per_atom": -0.903, "structure_is_from": "Alexandria"}, {"formula": "Ti3GeC", "space_group": "Pnma", "share_of_atoms": 0.5, "formation_energy_eV_per_atom": -0.862, "structure_is_by_analogy": true}], "energy_above_that_mixture_meV_per_atom": 108}, "structure": {"cell": {"a": 8.829, "b": 3.075, "c": 9.876, "beta": 103.1}, "sites": [["Ti", "2e", 0.0226, 0.25, 0.1258], ["Ti", "2e", 0.178, 0.25, 0.7454], ["Ti", "2e", 0.3023, 0.25, 0.2936], ["Ti", "2e", 0.4205, 0.25, 0.5858], ["Ti", "2e", 0.7005, 0.25, 0.973], ["Ti", "2e", 0.8829, 0.25, 0.5397], ["Ge", "2e", 0.5522, 0.25, 0.1835], ["C", "2e", 0.1365, 0.25, 0.9492], ["C", "2e", 0.6524, 0.25, 0.5633], ["C", "2e", 0.9832, 0.25, 0.3459]], "relaxed_in": "r²SCAN", "before_relaxation": {"source": "a calculated one from the Alexandria database", "space_group": "P2_1/m", "cell": {"a": 8.915, "b": 3.078, "c": 9.868, "beta": 103.18}, "sites": [["Ti", "2e", 0.0217, 0.25, 0.1276], ["Ti", "2e", 0.18, 0.25, 0.7459], ["Ti", "2e", 0.3039, 0.25, 0.2921], ["Ti", "2e", 0.4207, 0.25, 0.5854], ["Ti", "2e", 0.7012, 0.25, 0.9736], ["Ti", "2e", 0.8839, 0.25, 0.5421], ["Ge", "2e", 0.5514, 0.25, 0.1817], ["C", "2e", 0.1364, 0.25, 0.9505], ["C", "2e", 0.6522, 0.25, 0.5636], ["C", "2e", 0.9789, 0.25, 0.3464]]}}, "notes_on_the_results": {"notes": ["Through its 2 to 4 C, each Ti shares edges with 1 to 5 Ti, and corners with 8 to 14 Ti (Ti–C–Ti 88 to 180°). That count leaves out Ge.", "No lower state came from starting with parallel or opposed spins. The first, coarse run had moments, which died in the relaxation."]}, "run_times": {"relaxation_and_ground_state": ["The learned potential PET-MAD, first guess at the structure, which DFT may not use (20 atoms): 9 s on 4 vCPUs (AMD EPYC).", "r²SCAN single point (20 atoms, 42 k-points, spin-polarised): 44 s on 4 vCPUs (Intel Xeon).", "r²SCAN single point, 13 runs (20 atoms): from 14 s to 76 s (both of those: 120 k-points, spin-polarised, light settings) on 16 vCPUs, summing to 6.0 min.", "r²SCAN relaxation, 2 runs (20 atoms, 140 k-points, spin-polarised, 8 steps): 51 to 61 s each on 16 vCPUs (Intel Xeon).", "r²SCAN single point with band energies (20 atoms, 160 k-points, bands at 268 k-points): 26 s on 16 vCPUs (Intel Xeon).", "Together these used 2.3 vCPU-hours."]}}